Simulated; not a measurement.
{"formula": "PaPuO4", "space_group": "I4_1/amd", "property": "effective masses", "method": {"name": "r²SCAN without spin–orbit coupling or phonons, as the bare bands' conductivity masses, averaged over each edge's carriers at 300 K", "program": "The DFT code and BoltzTraP2 26.3.1"}, "notes": ["A carrier's mass is the harmonic mean over directions.", "The distance to the next band is the least at one k-point, among the states within 0.1 eV of the edge.", "The masses are averaged over magnetic domains.", "A density-of-states mass is that of one band with both spins which would hold as many carriers.", "The moments are held in their order, which a real crystal may have lost at 300 K. Another order, even of nearly the same energy, can halve or double a heavy mass.", "In reality an actinide's 5f bands are much changed by spin–orbit coupling and by correlation, which are left out, so the figures for any edge that is made of them are only a rough guide.", "Coordinates of k are in the reciprocal axes of the conventional cell.", "The remaining notes are on the crystal's structure and ground state.", "Few compounds of Pa have been made, so a missing competing phase is likelier than usual.", "A partly filled 5f shell has several states in r²SCAN, and a calculation can end in one that is up to 0.1 eV per atom above the lowest, with another gap and another ranking of the magnetic orders.", "r²SCAN puts the filled 5f levels of plutonium too high and the empty ones too low, so the real gap may be much wider than r²SCAN's, as it was by 1.5 to 2 eV in our tests of three dioxides.", "The ground state's two gaps alone don't show whether spin–orbit coupling has inverted the bands.", "r²SCAN can choose the wrong magnetic order, or give one to a crystal that really has none."], "caution": "Some of these results are doubtful; see the notes after them.", "structure": {"origin_choice": 2, "cell": {"a": 5.456, "c": 10.846}, "sites": [["Pa", "4a", 0, 0.75, 0.125], ["Pu", "4b", 0, 0.25, 0.375], ["O", "16f", 0.2352, 0, 0]], "relaxed_in": "r²SCAN", "starting_structure": "a calculated one from the Materials Project"}, "values": {"electron_mass_mₑ": 3.1, "electron_masses_by_direction_mₑ": {"in the ab plane": 2.5, "along c": 5.9}, "electron_density_of_states_mass_mₑ": 4.5, "effective_density_of_conduction_states_at_300_K_per_cm3": 2.4e+20, "conduction_bottom_at": "near k = (0.33, 0.32, 0.02)", "distance_to_the_next_conduction_band_of_its_spin_eV": 0.05, "distance_to_the_conduction_bottom_of_the_other_spin_eV": 0.25, "hole_mass_mₑ": 8.7, "hole_masses_by_direction_mₑ": {"in the ab plane": 8.0, "along c": 11}, "hole_density_of_states_mass_mₑ": 12, "effective_density_of_valence_states_at_300_K_per_cm3": 1e+21, "valence_top_at": "near k = (0.38, 0.09, 0.05)", "distance_to_the_next_valence_band_of_its_spin_eV": 0.0, "distance_to_the_valence_top_of_the_other_spin_eV": "over 3"}, "ground_state": {"method": "r²SCAN", "program": "dft", "energy_above_hull_meV_per_atom": 0, "magnetic_order": "ferromagnetic", "kind_of_order_is_decided_in_this_method": false}, "notes_on_the_results": {"notes": ["The valence band comes within 0.02 eV of its top at a point near k = (0.2, 0.2, 0) too.", "Holes, whose edge lies at a point near k = (0.38, 0.09, 0.05): 8.02 mₑ in the ab plane and 10.7 along c, with a harmonic mean of 8.74. Their band comes within 0.02 eV of that edge at a point near k = (0.2, 0.2, 0). Their density-of-states mass, that of one band with both spins which would hold as many carriers as all their valleys do, is 12.0 mₑ. At the edge's own wavevector, the next band of its spin lies 0.18 eV lower. Among the states within 0.1 eV of the edge, that vertical distance falls to zero. The other spin's edge lies about 3.27 eV lower.", "HSE06 puts the conduction bottom at zone-boundary point k = (0.5, 0, 0.5), so the electrons' masses may differ from these.", "HSE06 puts the valence top at zone-boundary point k = (0.5, 0.5, 0), so the holes' masses may differ from these.", "The gap of these bands, 0.26 eV, is well under HSE06's, 1.56, so their edges may be other states than the real ones, or have other shapes.", "The remaining notes are on the crystal's structure and ground state.", "The ground state's moments on plutonium are the spins alone, without the orbital moments that spin–orbit coupling brings. The real moments on plutonium, and their order, may be quite different, or they may vanish.", "The magnetic order is undecided, since an order that lay near or below parallel spins in rougher runs has no final run on this structure.", "A distortion to a lower symmetry strains the crystal by up to 0.2% and shifts atoms by up to 0.02 Å, which is averaged out in the structure that is given."], "on_the_method": {"known_error": "We have no test on magnets or on bands as narrow as its electrons' and holes', whose masses depend strongly on the functional, and whose real carriers often hop as small polarons."}}, "run_times": {"this_property": ["r²SCAN single point with band energies, 6 runs (12 atoms, 245 k-points, spin-polarised): from 91 s (bands at 2 k-points) to 8.0 min (bands at 260 k-points) on 16 vCPUs, summing to 26 min.", "BoltzTraP2, band interpolation and Boltzmann transport (12 atoms, 11 bands, 623 irreducible k-points): 12 s on 4 vCPUs (Intel Xeon).", "Together these used 7.0 vCPU-hours."]}}